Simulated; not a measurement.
{"material": "amorphous HfSiO₄", "defect": "Ir in place of Hf", "method": "These results are calculated by density functional theory, in the hybrid HSE06 unless a key names another functional. The film is modelled by 6 periodic cells, with no surface, which were chosen from 8 for a low energy, a wide gap and few dangling bonds. First the learned potential PET-MAD-S 1.6 quenched them from the melt at about 70 K/ps, with springs to keep hot anions from pairing. r²SCAN then aged each by keeping whichever of over 100 local disturbances lowered it, and r²SCAN+rVV10 relaxed it to zero stress. Plain r²SCAN then relaxed its atoms once more. Each site is a random Hf atom of a cell. The film only relaxes about the defect, and isn't melted or annealed with it, so an impurity that was there during growth may be bonded otherwise. Our plane-wave PAW DFT code relaxed each charge at fixed volume and spin, first in r²SCAN (500 eV) from distorted starts and from the neighbouring charges' structures, and then in HSE06 (450 eV) from the best of those, at Γ. Spin–orbit coupling and zero-point motion are left out. Charged cells have Kumagai and Oba's correction, and vertical levels that of Gake et al., both in our own code, with the film's dielectric constants from perturbation theory in r²SCAN, at Γ in one to three of its cells.", "known_error": "In our tests, mostly on vacancies, H and main-group guests in oxides and nitrides, a site's thermodynamic level in HSE06 moved by 0.05 eV in VASP at the same structures (root mean square), by 0.2 in a cell four times as large, and by 0.2 with 60% more starts, which moved a mean of six sites by 0.1. Most hardly moved, and a few by 1 eV or more. Those starts moved HSE06's vertical levels by 0.4 eV, and formation energies in both HSE06 and r²SCAN by 0.2, apart from two sites in Si₃N₄. Where we compared them, HSE06's gaps of such cells lay from about 1.5 eV under measured ones (SiO₂ and AlN) to about 1 over (Nb₂O₅), so whether a level near an edge is in a real film's gap isn't settled.", "check_against_measurements": "In HSE06, eleven vertical levels in amorphous oxides were 0.9 eV from measured absorption, photoemission and detrapping energies (root mean square), which misses our bar of 0.6, though an absorption also has the attraction that these leave out. The error in a change was 1.2 eV, against 2.1 for predicting none. HSE06's thermodynamic levels in two silicate glasses failed against redox potentials in melts: under 80% of pairs were in order, and changes were worse than predicting none. A melt compensates each charge and these cells don't, and the errors follow the defect's charge, by about 1 eV for each unit.", "definitions": "A level is the Fermi level at which two relaxed charges are equal in energy, whatever barrier lies between them. A vertical level keeps the atoms of its first charge, and has no attraction between electron and hole. Each method's edges are its own highest filled and lowest empty levels of the same cell with nothing added. They can be tail states, and they and the film's own traps can lie on the miscoordinated atoms that a fast quench leaves. U is the level at which a charge gains an electron less that at which it loses one. It is given only at sites where every carrier is on or beside the defect, and the spin on the Ir changes in both steps with no bond between anions made or broken, so its mean needn't be the difference of the mean levels. A carrier counts as spread if under about half of it lies in a sphere of 15 atoms' volume. So small a cell can't hold a shallow, hydrogen-like state. A state with no unpaired electron is spin-restricted. Each method has its own state of each charge, which is the lowest that it found, except that one with a spread carrier has to be 0.7 eV lower to count, and one with a carrier trapped elsewhere 0.5 eV. Charges that weren't tried can be lower, as the film itself can trap further carriers. A bond is any contact within 0.45 Å of the covalent radii's sum that no third atom bridges at over 80°. Formation energies have the Fermi level at the method's own valence edge, and exchange atoms with fcc Ir and hcp Hf. They leave out what the glass itself gained, where undoing the defect shows a gain. If the Ir held all the change, its formal valence would be the charge plus 4.", "charges_tried": ["+1", "0", "−1", "−2", "−3"], "sites": 6, "levels": [{"charges": "+1/0", "above_valence_edge_in_hse06_ev": {"mean": 1.58, "standard_deviation": 0.33, "sites": 6}, "below_conduction_edge_in_hse06_ev": {"mean": 4.36, "standard_deviation": 0.32, "sites": 6}, "above_valence_edge_by_site_in_hse06_ev": [1.56, 1.82, 1.76, 1.55, 0.96, 1.84], "above_valence_edge_in_r2scan_ev": {"mean": 1.01, "standard_deviation": 0.32, "sites": 6}}, {"charges": "0/−1", "above_valence_edge_in_hse06_ev": {"mean": 2.48, "standard_deviation": 0.29, "sites": 6}, "below_conduction_edge_in_hse06_ev": {"mean": 3.46, "standard_deviation": 0.3, "sites": 6}, "above_valence_edge_by_site_in_hse06_ev": [2.47, 2.87, 2.14, 2.71, 2.19, 2.52], "above_valence_edge_in_r2scan_ev": {"mean": 1.82, "standard_deviation": 0.32, "sites": 6}}, {"charges": "−1/−2", "above_valence_edge_in_hse06_ev": {"mean": 4.07, "standard_deviation": 0.66, "sites": 6}, "below_conduction_edge_in_hse06_ev": {"mean": 1.87, "standard_deviation": 0.65, "sites": 6}, "above_valence_edge_by_site_in_hse06_ev": [3.96, 5.0, 3.49, 3.69, 4.78, 3.5], "above_valence_edge_in_r2scan_ev": {"mean": 3.15, "standard_deviation": 0.63, "sites": 6}}, {"charges": "−2/−3", "above_valence_edge_in_hse06_ev": {"mean": 4.5, "standard_deviation": 0.29, "sites": 6}, "below_conduction_edge_in_hse06_ev": {"mean": 1.44, "standard_deviation": 0.28, "sites": 6}, "above_valence_edge_by_site_in_hse06_ev": [4.44, 4.36, 4.93, 4.07, 4.58, 4.6], "above_valence_edge_in_r2scan_ev": {"mean": 3.62, "standard_deviation": 0.27, "sites": 6}}, {"charges": "−1/−3", "above_valence_edge_in_hse06_ev": {"mean": 4.28, "standard_deviation": 0.33, "sites": 6}, "below_conduction_edge_in_hse06_ev": {"mean": 1.66, "standard_deviation": 0.31, "sites": 6}, "above_valence_edge_by_site_in_hse06_ev": [4.2, 4.68, 4.21, 3.88, 4.68, 4.05], "above_valence_edge_in_r2scan_ev": {"mean": 3.39, "standard_deviation": 0.34, "sites": 6}}], "vertical_levels": [{"from_charge": "+1", "to_charge": "0", "above_valence_edge_in_hse06_ev": {"mean": 2.79, "standard_deviation": 0.51, "sites": 6}, "below_conduction_edge_in_hse06_ev": {"mean": 3.15, "standard_deviation": 0.51, "sites": 6}, "above_valence_edge_by_site_in_hse06_ev": [2.81, 3.1, 2.98, 2.48, 1.95, 3.4]}, {"from_charge": "0", "to_charge": "+1", "above_valence_edge_in_hse06_ev": {"mean": 0.39, "standard_deviation": 0.28, "sites": 6}, "below_conduction_edge_in_hse06_ev": {"mean": 5.55, "standard_deviation": 0.25, "sites": 6}, "above_valence_edge_by_site_in_hse06_ev": [0.37, 0.74, 0.44, 0.66, 0.0, 0.15]}, {"from_charge": "0", "to_charge": "−1", "above_valence_edge_in_hse06_ev": {"mean": 3.65, "standard_deviation": 0.29, "sites": 6}, "below_conduction_edge_in_hse06_ev": {"mean": 2.29, "standard_deviation": 0.25, "sites": 6}, "above_valence_edge_by_site_in_hse06_ev": [3.52, 3.83, 3.79, 4.02, 3.23, 3.49]}, {"from_charge": "−1", "to_charge": "0", "above_valence_edge_in_hse06_ev": {"mean": 1.36, "standard_deviation": 0.41, "sites": 6}, "below_conduction_edge_in_hse06_ev": {"mean": 4.57, "standard_deviation": 0.44, "sites": 6}, "above_valence_edge_by_site_in_hse06_ev": [1.46, 1.88, 0.68, 1.43, 1.16, 1.58]}, {"from_charge": "−1", "to_charge": "−2", "above_valence_edge_in_hse06_ev": {"mean": 5.83, "standard_deviation": 1.13, "sites": 3}, "below_conduction_edge_in_hse06_ev": {"mean": 0.12, "standard_deviation": 1.21, "sites": 3}, "above_valence_edge_by_site_in_hse06_ev": [6.49, null, 4.53, 6.48, null, null], "notes_on_hse06": ["At 2 of the 6 sites it lies within the conduction band.", "At 3 of the 6 sites there is no value, as a carrier lay away from the defect, the orbital nearest the gap wasn't the defect's, the changed state wasn't found on it, or a calculation failed. The mean leaves such sites out."]}, {"from_charge": "−2", "to_charge": "−1", "above_valence_edge_in_hse06_ev": {"mean": 2.3, "standard_deviation": 0.33, "sites": 6}, "below_conduction_edge_in_hse06_ev": {"mean": 3.64, "standard_deviation": 0.3, "sites": 6}, "above_valence_edge_by_site_in_hse06_ev": [2.2, 2.76, 2.45, 1.81, 2.49, 2.1]}, {"from_charge": "−2", "to_charge": "−3", "above_valence_edge_in_hse06_ev": {"mean": 5.89, "standard_deviation": 0.42, "sites": 6}, "below_conduction_edge_in_hse06_ev": {"mean": 0.05, "standard_deviation": 0.44, "sites": 6}, "above_valence_edge_by_site_in_hse06_ev": [6.26, 5.96, 5.73, 5.35, 6.47, 5.58], "notes_on_hse06": ["At 2 of the 6 sites it lies within the conduction band."]}, {"from_charge": "−3", "to_charge": "−2", "above_valence_edge_in_hse06_ev": {"mean": 3.13, "standard_deviation": 0.29, "sites": 6}, "below_conduction_edge_in_hse06_ev": {"mean": 2.81, "standard_deviation": 0.33, "sites": 6}, "above_valence_edge_by_site_in_hse06_ev": [2.99, 3.23, 2.99, 2.82, 3.11, 3.66]}], "u_by_charge_in_hse06_ev": {"0": {"mean": 0.9, "standard_deviation": 0.32, "sites": 6}, "−1": {"mean": 1.59, "standard_deviation": 0.65, "sites": 6}, "−2": {"mean": 0.43, "standard_deviation": 0.78, "sites": 6}}, "states_in_hse06": [{"charge": "+1", "sites_by_where_its_carriers_lie": {"on or beside the defect": 6}, "sites_where_it_is_the_lowest_of_the_charges_tried_somewhere_in_the_gap": 6, "sites_by_unpaired_electrons": {"2": 6}, "sites_by_element_with_most_spin": {"Ir": 6}, "spin_on_the_added_Ir_where_the_state_has_unpaired_electrons": {"mean": 1.11, "standard_deviation": 0.04, "sites": 6}, "bonds_of_the_added_Ir": {"O": {"mean_number": 6.0, "mean_length_angstrom": 1.97}}, "formation_energy_in_r2scan_ev": {"mean": 8.97, "standard_deviation": 0.34, "sites": 6}}, {"charge": "0", "sites_by_where_its_carriers_lie": {"on or beside the defect": 6}, "sites_where_it_is_the_lowest_of_the_charges_tried_somewhere_in_the_gap": 6, "sites_by_unpaired_electrons": {"1": 6}, "sites_by_element_with_most_spin": {"Ir": 6}, "spin_on_the_added_Ir_where_the_state_has_unpaired_electrons": {"mean": 0.66, "standard_deviation": 0.03, "sites": 6}, "bonds_of_the_added_Ir": {"O": {"mean_number": 6.0, "mean_length_angstrom": 2.02}}, "formation_energy_in_r2scan_ev": {"mean": 9.98, "standard_deviation": 0.42, "sites": 6}}, {"charge": "−1", "sites_by_where_its_carriers_lie": {"on or beside the defect": 6}, "sites_where_it_is_the_lowest_of_the_charges_tried_somewhere_in_the_gap": 6, "sites_by_unpaired_electrons": {"0": 5, "2": 1}, "sites_by_element_with_most_spin": {"Ir": 1}, "spin_on_the_added_Ir_where_the_state_has_unpaired_electrons": {"mean": 1.35, "sites": 1}, "bonds_of_the_added_Ir": {"O": {"mean_number": 5.7, "mean_length_angstrom": 2.06}}, "formation_energy_in_r2scan_ev": {"mean": 11.8, "standard_deviation": 0.51, "sites": 6}}, {"charge": "−2", "sites_by_where_its_carriers_lie": {"on or beside the defect": 6}, "sites_where_it_is_the_lowest_of_the_charges_tried_somewhere_in_the_gap": 4, "sites_by_unpaired_electrons": {"1": 6}, "sites_by_element_with_most_spin": {"Ir": 6}, "spin_on_the_added_Ir_where_the_state_has_unpaired_electrons": {"mean": 0.77, "standard_deviation": 0.04, "sites": 6}, "bonds_of_the_added_Ir": {"O": {"mean_number": 4.3, "mean_length_angstrom": 2.06}, "Hf": {"mean_number": 0.3, "mean_length_angstrom": 2.85}}, "formation_energy_in_r2scan_ev": {"mean": 14.96, "standard_deviation": 0.51, "sites": 6}}, {"charge": "−3", "sites_by_where_its_carriers_lie": {"on or beside the defect": 6}, "sites_where_it_is_the_lowest_of_the_charges_tried_somewhere_in_the_gap": 6, "sites_by_unpaired_electrons": {"0": 5, "2": 1}, "sites_by_element_with_most_spin": {"Ir": 1}, "spin_on_the_added_Ir_where_the_state_has_unpaired_electrons": {"mean": 1.58, "sites": 1}, "bonds_of_the_added_Ir": {"O": {"mean_number": 3.8, "mean_length_angstrom": 2.07}, "Hf": {"mean_number": 0.5, "mean_length_angstrom": 2.62}}, "formation_energy_in_r2scan_ev": {"mean": 18.58, "standard_deviation": 0.51, "sites": 6}}], "film": {"cells": 6, "atoms_in_a_cell": {"Hf": 18, "O": 72, "Si": 18}, "atoms_of_all_its_cells_by_number_of_bonds_in_r2scan": {"Hf": {"5": 20, "6": 59, "7": 25, "8": 4}, "O": {"2": 219, "3": 196, "4": 17}, "Si": {"4": 107, "5": 1}}, "density_in_r2scan_rvv10_g_per_cm3": 5.42, "static_dielectric_constant_in_r2scan": 9.19, "electronic_dielectric_constant_in_r2scan": 3.09, "gap_in_hse06_ev": 5.94, "gap_in_r2scan_ev": 4.77, "cells_found_to_trap_one_hole_stably_with_nothing_added_in_hse06": "6 of 6", "level_of_that_hole_above_valence_edge_in_hse06_ev": {"mean": 0.82, "standard_deviation": 0.19, "sites": 6}, "cells_found_to_trap_one_electron_stably_with_nothing_added_in_hse06": "6 of 6", "level_of_that_electron_above_valence_edge_in_hse06_ev": {"mean": 5.36, "standard_deviation": 0.13, "sites": 6}}, "run_times": ["a batch of r²SCAN relaxations in our DFT code, 141 runs (108 atoms): 13 to 895 s each on 16 vCPUs (AMD EPYC, Intel Xeon).", "a batch of HSE06 relaxations in our DFT code, 43 runs (108 atoms): 52 to 738 s each on 16 vCPUs (AMD EPYC).", "a batch of HSE06 single points in our DFT code, 6 runs (108 atoms): 649 to 3,464 s each on 16 vCPUs (AMD EPYC)."]}